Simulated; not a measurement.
{"formula": "Cu2CdSiTe4", "space_group": "I-42m", "property": "point defect", "of": {"defect": "F on Te's site"}, "method": {"name": "HSE06 supercell at one k-point, with the atoms held where r²SCAN+rVV10 left them after a search in PBEsol, and corrected for its size", "program": "VASP 6.6.1, with our DFT code for the band gap and the permittivities, and pydefect 0.10.1 for the correction", "known_error": "Twenty donors' levels were 0.13 eV from measured ones on average, but the eight deeper than 0.1 eV were 0.3 off and the worst 1.2."}, "notes": ["Charges from +1 to −3 were calculated, in a supercell of 48 atoms whose images lie 11.3 Å apart. There, at one mean-value k-point, away from Γ, VASP relaxed 15 defect structures with PBEsol, and then, with r²SCAN+rVV10, the best at each charge that the defect held. A relaxation stops, often at its first step in the second functional, once it is predicted to gain under 4 meV more in the first or 8 meV in the second, and that gain is counted. One that runs out of steps may have up to 50 meV left. The size correction (after Kumagai and Oba) uses a static permittivity of 12.4 to 12.6 by axis.", "Only the nearest neighbours are listed, so longer bonds may be left out.", "The remaining notes are on the crystal's structure and ground state.", "r²SCAN+rVV10 puts Cu's and Ag's filled d levels too high, so such a compound's gap is typically 0.6 to 1.1 eV too narrow, and can close.", "With spin–orbit coupling a gap in r²SCAN+rVV10 is usually too narrow, so it needn't be nearer the real one than the gap without."], "caution": "Some of these results are doubtful; see the notes after them.", "structure": {"cell": {"a": 6.116, "c": 11.785}, "sites": [["Cu", "4d", 0, 0.5, 0.25], ["Cd", "2a", 0, 0, 0], ["Si", "2b", 0, 0, 0.5], ["Te", "8i", 0.2299, 0.2299, 0.3652]], "relaxed_in": "r²SCAN+rVV10", "starting_structure": "a calculated one from the Materials Project"}, "values": {"host_band_gap_eV": 1.29, "stable_charges": [1, -1], "further_charges_may_be_stable": true, "transition_levels": [{"charges": "+1/-1", "above_valence_band_eV": 1.19, "below_conduction_band_eV": 0.11}]}, "ground_state": {"method": "r²SCAN+rVV10", "program": "our DFT code", "energy_above_hull_meV_per_atom": 8, "magnetic_order": "none"}, "notes_on_the_results": {"notes": ["VASP then ran HSE06 on three of the defect's structures and on the perfect cell, with the atoms held. Those are the states that were stable in r²SCAN or might become so, and the hybrid hasn't tested any other charge. The valence-band top is the perfect cell's highest level, moved by r²SCAN's step from its k-point to the true top, and the gap of 1.3 eV is HSE06's by our DFT code. These values leave out spin–orbit coupling, which narrows the ground state's gap by 0.17 eV.", "As the Fermi level rises through the gap, the defect's charge goes from +1 to −1. (+1/−1) lies 1.19 eV above the valence-band top and 0.11 eV below the conduction-band bottom. It takes more than one electron at once, but there the charge 0 lies 0.09 eV higher by a hydrogen-like estimate, so near that a negative U isn't shown.", "Counting from the valence-band top, the study from r²SCAN+rVV10's energies, in the same gap, has (+1/−1) at 0.97 eV.", "At a charge of +1, it has 1 Si at 1.62 Å, where Te had 1 Si at 2.55 Å, 2 Cu at 2.56 Å and 1 Cd at 2.83 Å (of which 2 Cu are now 3.82 Å away and 1 Cd is now 3.41 Å away), and lies 1.1 Å off the site. At a charge of −1, it has 2 Cu at 2.17 Å and 1 Cd at 2.29 Å, where Te had 1 Si at 2.55 Å, 2 Cu at 2.56 Å and 1 Cd at 2.83 Å (of which 1 Si is now 3.29 Å away), and lies 0.9 Å off the site, and one Cd atom has moved 1.4 Å towards the defect's site.", "The level (+1/−1) lies so near the conduction-band bottom that the charge −1 may not be stable."]}, "run_times": {"this_property": ["Our DFT code, r²SCAN single point, 2 runs (8 atoms): 11 s (75 k-points) and 17 s (200 k-points) on 4 vCPUs (Intel Xeon).", "Our DFT code, r²SCAN single point with band energies, 3 runs (8 atoms, 5×5×5 k-mesh): from 7 s (bands at 4 k-points) to 17 s (bands at 70 k-points) on 4 vCPUs (AMD EPYC), summing to 32 s.", "Our DFT code, HSE06 single point with band energies (8 atoms, 75 k-points, bands at 3 k-points): 75 s on 16 vCPUs (Intel Xeon).", "Our DFT code, r²SCAN DFPT Γ-point phonons, permittivity and Born charges with their ground state (8 atoms, 200 k-points, further k-points of its own for the field's response): 4.3 min on 4 vCPUs (Intel Xeon 6975P-C).", "pydefect, finite-size charge corrections, 19 runs: 1 to 3 s each on 4 vCPUs, summing to 38 s.", "Its runs, timed or not, include those on the perfect crystal, and the semilocal search for the defect's structures."]}}